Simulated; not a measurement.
{"formula": "HfMoSn", "space_group": "I4mm", "property": "relaxed structure and formation energy", "method": {"name": "r²SCAN", "program": "dft", "known_error": "On alloys and other crystals with few anions or none in our tests, it missed measured formation enthalpies by 0.05 eV per atom and volumes by 1.5% on average. Its competing phases and elements may have used any of our builds. Put on one zero, their energies agreed within 0.13 meV per atom in nine of ten, but about one magnetic run in fifty ended in another state."}, "notes": ["A learned potential took the relaxation's first steps, and DFT finished it. No distortion of lower symmetry was looked for, except any that an order of spins or orbitals brings, so the crystal may be unstable against one.", "The values with spin–orbit coupling rest on a further run, with no atom moved. All the others leave it out.", "The hull is built from a list of measured and predicted phases of these elements, in the same method. Most of those were relaxed by a learned potential and then loosely by DFT, which in a few left the potential's cell as it was.", "In our tests the cohesive energies of 22 transition metals missed by 0.4 eV per atom on average, and a compound carries its elements' errors in proportion.", "The formation energy is relative to hcp Hf, bcc Mo and grey Sn.", "r²SCAN puts grey tin, the reference for Sn, about 0.1 eV per atom too far below white tin, the metal (against the real difference in Mehl et al., arXiv:2010.07168). So a metal's formation energy can be about 0.1 eV too high for each Sn atom, as our fit to measured intermetallics also finds, with a wide scatter. That changes its energy above the hull only where elemental Sn is a competing phase."], "caution": "Some of these results are doubtful; see the notes after them.", "values": {"formation_energy_eV_per_atom": -0.182, "energy_above_hull_meV_per_atom": 80, "cohesive_energy_eV_per_atom": 5.27, "band_gap_eV": 0.0, "states_at_fermi_level_per_eV_per_atom": 0.13, "unenhanced_sommerfeld_coefficient_mJ_per_K2_per_mol_of_atoms": 0.31, "density_g_per_cm3": 11.34, "volume_Å3_per_atom": 19.19, "magnetic_order": "none", "formation_energy_with_spin_orbit_eV_per_atom": -0.186, "band_gap_with_spin_orbit_eV": 0.0, "states_at_fermi_level_with_spin_orbit_per_eV_per_atom": 0.17, "dimensions_of_bonding": 3, "is_polar": true, "nearest_neighbours_Å": {"Hf–Mo": 2.89, "Mo–Sn": 2.92}, "neighbours": {"Hf": "5 Mo (4 at 2.89 and 1 at 3.15 Å), 5 Sn (1 at 2.92 and 4 at 3.01 Å) and 4 Hf at 3.54 Å", "Mo": "5 Hf (4 at 2.89 and 1 at 3.15 Å) and 5 Sn (4 at 2.92 and 1 at 3.09 Å)", "Sn": "5 Mo (4 at 2.92 and 1 at 3.09 Å) and 5 Hf (1 at 2.92 and 4 at 3.01 Å)"}, "shortest_distances_of_other_pairs_Å": {"Mo–Mo": 3.54, "Sn–Sn": 3.54}, "lowest_mixture_of_other_formulas": [{"formula": "Hf5Sn4", "space_group": "P6_3/mcm", "share_of_atoms": 0.5, "formation_energy_eV_per_atom": -0.436, "structure_is_from": "the Materials Project"}, {"formula": "Mo", "share_of_atoms": 0.333}, {"formula": "HfSn2", "space_group": "P6_222", "share_of_atoms": 0.167, "formation_energy_eV_per_atom": -0.264, "structure_is_from": "the Materials Project"}], "energy_above_that_mixture_meV_per_atom": 80}, "structure": {"cell": {"a": 3.545, "c": 9.164}, "sites": [["Hf", "2a", 0, 0, 0], ["Mo", "2a", 0, 0, 0.3441], ["Sn", "2a", 0, 0, 0.6817]], "relaxed_in": "r²SCAN", "before_relaxation": {"source": "a calculated one from the Alexandria database", "space_group": "I4mm", "cell": {"a": 3.554, "c": 9.226}, "sites": [["Hf", "2a", 0, 0, 0], ["Mo", "2a", 0, 0, 0.3461], ["Sn", "2a", 0, 0, 0.6824]]}}, "notes_on_the_results": {"notes": ["The states at the Fermi level are averaged over about 0.1 eV. Its bands overlap so little that this average may be what gives it most of them, so they and the Sommerfeld coefficient are only rough.", "Another structure of this formula, one built by analogy with a form of HfMoGe, in space group Pnma, lies 17 meV per atom above the crystal.", "No lower state came from starting with parallel spins.", "Any gap is under 0.05 eV, as the valence and conduction bands touch or nearly do.", "With spin–orbit coupling it has no gap, as the valence and conduction bands overlap by at least 0.15 eV. Without it there is none, as they touch.", "Its bands, in r²SCAN, touch or overlap only slightly, and that functional can close a real gap."]}, "run_times": {"relaxation_and_ground_state": ["The learned potential PET-MAD, first guess at the structure, which DFT may not use (3 atoms): 10 s on 4 vCPUs (AMD EPYC).", "r²SCAN single point, 5 runs (3 atoms): from 6 s (147 k-points, spin-polarised) to 7 s (576 k-points, spin-polarised, light settings) on 4 vCPUs (AMD EPYC), summing to 32 s.", "r²SCAN relaxation (3 atoms, 288 k-points, 5 steps): 8 s on 4 vCPUs (AMD EPYC).", "r²SCAN relaxation (3 atoms, 4,000 k-points, 5 steps): 12 s on 16 vCPUs (AMD EPYC).", "r²SCAN single point with band energies, 4 runs (3 atoms, 864 k-points): from 6 s (bands at 27 k-points) to 23 s (bands at 991 k-points) on 4 vCPUs (AMD EPYC), summing to 50 s.", "r²SCAN single point with density of states (3 atoms, 3,087 k-points): 30 s on 4 vCPUs (AMD EPYC).", "r²SCAN+SOC single point with density of states (3 atoms, 3,087 k-points): 18 s on 16 vCPUs (AMD EPYC).", "r²SCAN+SOC single point with band energies (3 atoms, 3,087 k-points, bands at 12 k-points): 13 s on 16 vCPUs (AMD EPYC).", "Together these used 20 vCPU-minutes."]}}